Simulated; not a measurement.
{"formula": "Sc6Pt2In", "space_group": "Immm", "property": "relaxed structure and formation energy", "method": {"name": "r²SCAN", "program": "dft", "known_error": "On alloys and other crystals with few anions or none in our tests, it missed measured formation enthalpies by 0.05 eV per atom and volumes by 1.5% on average. Its competing phases and elements may have used any of our builds. Put on one zero, their energies agreed within 0.13 meV per atom in nine of ten, but about one magnetic run in fifty ended in another state."}, "notes": ["A learned potential took the relaxation's first steps, and DFT finished it. No distortion of lower symmetry was looked for, except any that an order of spins or orbitals brings, so the crystal may be unstable against one.", "The values with spin–orbit coupling rest on a further run, with no atom moved. All the others leave it out.", "The hull is built from a list of measured and predicted phases of these elements, in the same method. Most of those were relaxed by a learned potential and then loosely by DFT, which in a few left the potential's cell as it was.", "In our tests the cohesive energies of 22 transition metals missed by 0.4 eV per atom on average, and a compound carries its elements' errors in proportion.", "The states at the Fermi level are averaged over about 0.1 eV.", "A label such as Sc1 counts that element's sites, in the structure's order.", "The formation energy is relative to hcp Sc (ferromagnetic in r²SCAN, unlike the real metal; the moments lower that metal by about 40 meV per Sc atom), fcc Pt and tetragonal In.", "Our list of phases has no other structure of this formula, so none was compared."], "structure": {"cell": {"a": 8.917, "b": 9.009, "c": 9.78}, "sites": [["Sc", "8l", 0, 0.2919, 0.2364], ["Sc", "8m", 0.2061, 0, 0.1707], ["Sc", "8n", 0.2923, 0.3135, 0], ["Pt", "4g", 0, 0.1582, 0], ["Pt", "4i", 0, 0, 0.3597], ["In", "2b", 0, 0.5, 0.5], ["In", "2d", 0.5, 0, 0.5]], "relaxed_in": "r²SCAN", "before_relaxation": {"source": "a calculated one from the Alexandria database", "space_group": "Immm", "cell": {"a": 8.938, "b": 9.002, "c": 9.803}, "sites": [["Sc", "8l", 0, 0.2925, 0.2383], ["Sc", "8m", 0.2079, 0, 0.1716], ["Sc", "8n", 0.2905, 0.3128, 0], ["Pt", "4g", 0, 0.1585, 0], ["Pt", "4i", 0, 0, 0.3598], ["In", "2b", 0, 0.5, 0.5], ["In", "2d", 0.5, 0, 0.5]]}}, "values": {"formation_energy_eV_per_atom": -0.801, "energy_above_hull_meV_per_atom": 58, "cohesive_energy_eV_per_atom": 5.02, "band_gap_eV": 0.0, "states_at_fermi_level_per_eV_per_atom": 0.81, "unenhanced_sommerfeld_coefficient_mJ_per_K2_per_mol_of_atoms": 1.91, "density_g_per_cm3": 6.55, "volume_Å3_per_atom": 21.83, "magnetic_order": "none", "formation_energy_with_spin_orbit_eV_per_atom": -0.805, "band_gap_with_spin_orbit_eV": 0.0, "states_at_fermi_level_with_spin_orbit_per_eV_per_atom": 0.76, "dimensions_of_bonding": 3, "is_polar": false, "nearest_neighbours_Å": {"Sc–Pt": 2.61, "Sc–In": 2.98}, "neighbours": {"Sc1": "2 Pt at 2.61 and 2.89 Å, 2 In at 2.98 and 3.19 Å and 8 Sc at 3.27 to 3.49 Å", "Sc2": "3 Pt (1 at 2.61 and 2 at 2.86 Å), 1 In at 3.11 Å and 10 Sc at 3.27 to 3.68 Å", "Sc3": "3 Pt (2 at 2.85 and 1 at 2.96 Å), 2 In at 3.10 and 3.38 Å and 10 Sc at 3.31 to 3.70 Å", "Pt1": "8 Sc (2 at 2.61, 4 at 2.86 and 2 at 2.96 Å), 1 Pt at 2.85 Å and 1 In at 3.08 Å", "Pt2": "8 Sc (2 at 2.61, 4 at 2.85 and 2 at 2.89 Å) and 1 Pt at 2.74 Å", "In1": "12 Sc (4 at 3.11, 4 at 3.19 and 4 at 3.38 Å) [icosahedron]", "In2": "8 Sc (4 at 2.98 and 4 at 3.10 Å) and 2 Pt at 3.08 Å"}, "lowest_mixture_of_other_formulas": [{"formula": "Sc2Pt", "space_group": "Pnma", "share_of_atoms": 0.556, "formation_energy_eV_per_atom": -1.047, "structure_is_from": "the Materials Project"}, {"formula": "Sc8PtIn3", "space_group": "P6_3mc", "share_of_atoms": 0.444, "formation_energy_eV_per_atom": -0.623, "structure_is_by_analogy": true}], "energy_above_that_mixture_meV_per_atom": 58}, "notes_on_the_results": {"notes": ["No lower state came from starting with parallel or opposed spins."]}, "run_times": {"relaxation_and_ground_state": ["The learned potential PET-MAD, first guess at the structure, which DFT may not use (18 atoms): 13 s on 4 vCPUs (AMD EPYC).", "r²SCAN single point, 2 runs (18 atoms): 15 s (96 k-points, light settings) and 33 s (3×3×3 k-mesh, spin-polarised) on 4 vCPUs (AMD EPYC).", "r²SCAN single point, 18 runs (18 atoms): from 10 s to 48 s (both of those: 96 k-points, spin-polarised, light settings) on 16 vCPUs, summing to 6.5 min.", "r²SCAN relaxation (18 atoms, 108 k-points, 5 steps): 15 s on 16 vCPUs (AMD EPYC).", "r²SCAN single point with band energies (18 atoms, 108 k-points, bands at 95 k-points): 30 s on 16 vCPUs (Intel Xeon).", "r²SCAN single point with density of states (18 atoms, 4×4×4 k-mesh, 8×8×8 k-mesh for the density of states): 39 s on 16 vCPUs (Intel Xeon).", "r²SCAN+SOC single point with density of states (18 atoms, 4×4×4 k-mesh, 8×8×8 k-mesh for the density of states): 54 s on 16 vCPUs (AMD EPYC).", "Together these used 2.4 vCPU-hours."]}}